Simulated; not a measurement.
{"formula": "NiFe2(PO4)2", "space_group": "P2_1/c", "property": "electric field gradients and quadrupole couplings", "method": {"name": "r²SCAN+U (U = 2.4 eV on Ni and 2.5 eV on Fe)", "program": "our DFT code", "known_error": "In our tests on 74 crystals, none a known magnet or with a U, 83 quadrupole couplings lay typically 10% from the measured ones, but small ones can be far off, and in four salts with nearly degenerate d orbitals Fe's Mössbauer splittings were mostly 1.6 to 3 times too large."}, "notes": ["The gradients are for atoms at rest. Vzz is the tensor's principal value of largest size. A coupling is the size of eQVzz/h, for the isotope's tabulated quadrupole moment Q (Stone, IAEA, INDC(NDS)-0833, 2021). A site's number counts its element's sites in the structure's order.", "The gradient at Ni is less sure than the known error says. In our repeats of gradients over 0.3 × 10²¹ V/m² that passed our other checks, our DFT code's and VASP's sizes differed by over a quarter at 17 of 48 sites of Ni and 12 of 44 of Ir, against 4% of all others.", "The gradients are those of the magnetic state, whose order, uneven filling of the orbitals or slight distortion can give a site a gradient or an asymmetry that the structure's symmetry forbids. Where it makes a site's atoms differ, the largest is given. An NQR line leaves out the hyperfine field of that order, which would split it.", "The remaining notes are on the crystal's structure and ground state.", "In our tests on oxides, the gap in r²SCAN with a U missed measured ones by 0.5 eV on average, and was about as often too wide as too narrow.", "r²SCAN+U can choose the wrong magnetic order, or give one to a crystal that really has none."], "caution": "The crystal's structure or ground state is in some doubt; see the notes after the results.", "values": {"sites": {"Ni": {"Vzz_1e21_V_per_m2": 1.38, "asymmetry": 0.45, "isotope": "61Ni", "quadrupole_coupling_size_MHz": 5.4, "highest_NQR_line_MHz": 2.79}, "Fe": {"Vzz_1e21_V_per_m2": 16.9, "asymmetry": 0.38}, "P": {"Vzz_1e21_V_per_m2": 2.53, "asymmetry": 0.06}, "O1": {"Vzz_1e21_V_per_m2": 7.69, "asymmetry": 0.36, "Vzz_axis": "towards a neighbouring P", "isotope": "17O", "quadrupole_coupling_size_MHz": 4.76, "highest_NQR_line_MHz": 1.39}, "O2": {"Vzz_1e21_V_per_m2": 8.66, "asymmetry": 0.52, "Vzz_axis": "towards a neighbouring P", "isotope": "17O", "quadrupole_coupling_size_MHz": 5.36, "highest_NQR_line_MHz": 1.53}, "O3": {"Vzz_1e21_V_per_m2": 8.2, "asymmetry": 0.77, "Vzz_axis": "towards a neighbouring P", "isotope": "17O", "quadrupole_coupling_size_MHz": 5.08, "highest_NQR_line_MHz": 1.39}, "O4": {"Vzz_1e21_V_per_m2": 8.5, "asymmetry": 0.65, "Vzz_axis": "towards a neighbouring P", "isotope": "17O", "quadrupole_coupling_size_MHz": 5.26, "highest_NQR_line_MHz": 1.47}}}, "structure": {"cell": {"a": 6.035, "b": 4.713, "c": 10.406, "beta": 90.81}, "sites": [["Ni", "2a", 0, 0, 0], ["Fe", "4e", 0.2637, 0.0241, 0.718], ["P", "4e", 0.2375, 0.5746, 0.9027], ["O", "4e", 0.0272, 0.7264, 0.8413], ["O", "4e", 0.2202, 0.2485, 0.399], ["O", "4e", 0.2442, 0.6949, 0.0402], ["O", "4e", 0.4289, 0.6829, 0.8204]], "relaxed_in": "r²SCAN+U (U = 2.4 eV on Ni and 2.5 eV on Fe)", "starting_structure": "a calculated one from the Materials Project"}, "ground_state": {"method": "r²SCAN+U", "program": "our DFT code", "energy_above_hull_meV_per_atom": 0, "magnetic_order": "ferrimagnetic", "kind_of_order_is_decided_in_this_method": false}, "notes_on_the_results": {"notes": ["By Löwdin's projections, O2's p orbital along the axis of Vzz holds 1.58 electrons, and the two across it 1.79 each on average; O3's p orbital along the axis of Vzz holds 1.58 electrons, and the two across it 1.79 each on average; O4's p orbital along the axis of Vzz holds 1.59 electrons, and the two across it 1.80 each on average. These counts move charge from anions to cations, so they compare only between sites with like neighbours, and to about 0.03 electron. In our tests such counts followed large changes of a gradient, but not always those of about 10%.", "The remaining notes are on the crystal's structure and ground state.", "The magnetic order is undecided, since the lowest states are too close to rank with confidence.", "The electrons with a U may settle in several states, and this is the lowest that a search found in this cell."]}, "run_times": {"this_property": ["Our DFT code, r²SCAN+U single point with electric field gradients (26 atoms, 120 k-points, spin-polarised): 63 s on 16 vCPUs (AMD EPYC).", "Our DFT code, r²SCAN+U single point (26 atoms, 120 k-points, spin-polarised): 93 s on 16 vCPUs (AMD EPYC).", "Together these used 42 vCPU-minutes."]}}